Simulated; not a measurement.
{"subject": "A step of wet etching: the Si–N bond of Si(NHSiH₃)(OH)₂–NHSiH₃, attacked in water by H₂F₃⁻, with 3 further water molecules", "context": "The cluster is a free molecule that stands for one site of silicon nitride, with no lattice to hold it. The etchant is met in concentrated HF. Clusters and etchants are crossed systematically, so this needn't be a workable etch, and one step's rate isn't a film's etch rate.", "cluster_smiles": "O[Si:1](O)(N[SiH3])[NH:2][SiH3]", "etchant_smiles": "[F-:3].F.F", "numbered_atoms": "1 is the centre, 2 leaves it, and 3 or an atom like it attacks. Protons on N, O, S and halogens are free to move, so the names are of the starting forms.", "total_charge": -1, "method": {"search": "A learned potential (OrbMol-v2), with a correction for the solvent that we fitted to DFT, searched at random for the complexes, intermediates and saddles, with protons passing directly or by way of the other molecules. It kept only paths on which the named etchant breaks the named bond, though a water may bind the centre too, and which leave the cluster's other bonds whole. So an attack by another of the molecules, on another bond or on a capping group may be faster. Most of that search ran on a quicker network that we taught to copy the potential, which then refined the lowest. All structures are closed shells, so no path by way of radicals, or of the solid's own electrons and holes, was searched.", "structures_and_vibrations": "B3LYP-D4 in PySCF, in a C-PCM continuum of water with SMD's radii (but at least 2 Å for metals), then converged the lowest candidates, followed each saddle downhill to both its ends by relaxations in short steps, and gave the vibrations, by differences of its forces. Its basis is def2-SVP on H to F, and def2-TZVP on heavier atoms without the main groups' f functions, with diffuse functions on N, chalcogens and halogens. Every structure, vibration and energy here is from DFT or beyond. ", "energies": "Final energies are single points by PySCF, in the def2-TZVPD basis with density fitting, in SMD's continuum of water at 25 °C, with SMD18's radii for Br and I and at least 2 Å for each metal. Elements past Kr have def2's scalar-relativistic core potentials, and there is no other relativity, no spin–orbit coupling and no counterpoise correction. The second continuum is C-PCM, with 1.2 times the van der Waals radii (1.32 Å for H, and at least 2.4 Å for metals) and no surface tensions. The values in a vacuum are on the same structures. There most ions with two or more negative charges don't bind their last electrons, which only the basis holds in. CCSD(T) is a composite estimate of its basis limit in a vacuum, with ωB97M-V's solvation energy added: Hartree–Fock in quadruple zeta, MP2's correlation extrapolated from triple and quadruple zeta (both by PySCF), and Psi4's DLPNO-CCSD(T) less its local MP2 in triple zeta, with its normal cut-offs, but for a tight one on pairs and looser ones on triples. The bases are jun-cc-pV(n+d)Z for H, B to F and Al to Cl, cc-pwCVnZ for the d block, and aug-cc-pwCVnZ less its highest diffuse shell for the heavier p block, with core potentials from Cu on. The d block's outer cores and the heavier p block's d shells are correlated, and other cores are frozen. On 14 small reactions of ours, the local approximation was 0.014 eV (0.6% of their mean size) from canonical CCSD(T) on average, and at most 0.04 eV (3%), and bound every complex a little too weakly.", "charges_and_bond_orders": "Charges, Wiberg's bond orders (both in intrinsic atomic orbitals) and frontier levels are ωB97M-V's in SMD. Atoms are numbered by their lines in that point's own structure, and angles are in degrees.", "free_energies": "A free energy adds to each method's energy the zero-point and thermal terms of a rigid rotor and harmonic oscillator, with Grimme's free-rotor entropy for soft modes, at 1 mol/L. Each state is the lowest arrangement that was found for it, with no symmetry number or entropy of conformers, so values are for one bond. Changes of conformer and of hydrogen bonds, the moves of protons away from an intermediate's centre or within the reactants' and products' complexes, and a metal's uptake of water are all taken to be fast.", "barriers_and_rates": "The barrier is the largest rise in free energy along the path, from the separate reactants, their complex, or any intermediate that is reached before that rise's top. B3LYP-D4, with estimated thermal terms, judges which minima off the path are so reached. But where such a minimum seemed deep enough to raise the barrier, and its way in lay within about 30 kJ/mol of that top, ωB97M-V at 25 °C settles it for all methods. Every method's barrier is along the path that is lowest by ωB97M-V, which needn't be its own lowest. Rates are Eyring's, with no tunnelling or recrossing. The continuum is that of pure water at 25 °C at every temperature, which is a rough stand-in for a hot or concentrated bath, and its own entropy is counted in the energy. Bringing molecules together costs a gas's entropy here, so a barrier from the separate reactants probably grows too fast with temperature, by roughly 15 kJ/mol in 100 K, and these rates give no reliable activation energy."}, "known_errors": "These calculations missed their check against measurements, in every method. On 31 measured rates of molecules in water, ωB97M-V's barriers are 13 kJ/mol (17%) off on average, which is over a hundredfold in rate. It orders 49 of 53 clearly different pairs of molecules' rates rightly, but its differences are about as far off as the measured ones are large. Against 19 etch rates of Si, Ge and their compounds, each taken as one site's barrier, it's 27 kJ/mol (30%) off, and orders only 16 of 21 clear pairs rightly, so it doesn't predict selectivities. Its 22 activation energies are 30 kJ/mol (51%) too low on average. No molecule tested an oxidation, fluoride's attack on Si, or any bond of Si or Ge but Si–O, and nothing tested HfO₂, ZrO₂, a low-k film or any III–V compound but AlN. For Si–N bonds, ωB97M-V's barriers are 38 kJ/mol (40%) too low on average against six etch rates of silicon nitride, and they wrongly make it faster than silica in dilute HF. In our own tests, three new searches in place of the one, with an earlier and less thorough way of following them up, moved 102 barriers by 4 kJ/mol (6%) on average, 13 of them by over 10, and by at most 26. Converging and vibrating the structures again in a triple-zeta basis on every atom moved 21 smaller cases' barriers by 1.2 kJ/mol (1.4%) on average, and by at most 4. The forces leave out the grid's response. Adding it, on a finer grid, moved 34 structures' free energies by 0.3 kJ/mol on average (0.4% of a typical barrier), and by at most 3.", "separate_reactants": {"about": "The zero of every level is the cluster alone at 1 mol/L, and the etchant together with its waters at 1 mol/L, each in the continuum.", "cluster": {"centre": "Si2", "centre's_charge": 1.86, "centre's_neighbours": [{"atoms": "Si2–N6", "group": "NH(Si), which leaves", "length_ang": 1.708, "bond_order": 0.78, "charge": -1.21, "hydrogen_bonds_accepted": 0}, {"atoms": "Si2–O1", "group": "OH", "length_ang": 1.65, "bond_order": 0.75, "charge": -0.91, "hydrogen_bonds_accepted": 0, "angle_from_the_leaving_atom": 104}, {"atoms": "Si2–O3", "group": "OH", "length_ang": 1.652, "bond_order": 0.73, "charge": -0.91, "hydrogen_bonds_accepted": 0, "angle_from_the_leaving_atom": 115}, {"atoms": "Si2–N4", "group": "NH(Si)", "length_ang": 1.708, "bond_order": 0.77, "charge": -1.21, "hydrogen_bonds_accepted": 0, "angle_from_the_leaving_atom": 110}], "highest_filled_eV": -9.76, "lowest_empty_eV": 0.717}, "etchant_with_its_waters": {"molecules": "HF₂⁻ + HF + 3 H₂O", "highest_filled_eV": -11.493}}, "mechanism": "associative: the centre takes a new group, and the bond breaks afterwards", "lowest_path_found": [{"point": "the reactants' complex", "molecules": "Si₃H₁₀N₂O₂ + HF₂⁻ + HF + 3 H₂O", "free_energy_at_25_C_kJ_per_mol": {"ωB97M-V": 11.9, "PBE0-D3(BJ)": 8.9, "r²SCAN-D4": 1.4, "LC-ωPBE-D3(BJ)": 16.8, "ωB97M-V in C-PCM": 15.7}, "energy_without_thermal_terms_by_ωB97M-V_kJ_per_mol": -57.0, "centre": "Si2", "centre's_charge": 1.83, "centre's_neighbours": [{"atoms": "Si2–N6", "group": "NH(Si), which leaves", "length_ang": 1.712, "bond_order": 0.77, "charge": -1.2, "hydrogen_bonds_accepted": 0}, {"atoms": "Si2–O1", "group": "OH", "length_ang": 1.653, "bond_order": 0.73, "charge": -0.9, "hydrogen_bonds_accepted": 1, "angle_from_the_leaving_atom": 116}, {"atoms": "Si2–O3", "group": "OH", "length_ang": 1.641, "bond_order": 0.76, "charge": -0.94, "hydrogen_bonds_accepted": 0, "angle_from_the_leaving_atom": 103}, {"atoms": "Si2–N4", "group": "NH(Si)", "length_ang": 1.713, "bond_order": 0.77, "charge": -1.2, "hydrogen_bonds_accepted": 0, "angle_from_the_leaving_atom": 109}]}, {"point": "saddle 1", "what": "Between the two ends of its descents, Si2–F8 forms and H25 moves from F8 to F10.", "unstable_mode_per_cm": "96i", "that_mode_mostly_changes": ["Si2–F8"], "free_energy_at_25_C_kJ_per_mol": {"ωB97M-V": 50.4, "PBE0-D3(BJ)": 55.5, "r²SCAN-D4": 42.8, "LC-ωPBE-D3(BJ)": 57.8, "ωB97M-V in C-PCM": 58.9}, "energy_without_thermal_terms_by_ωB97M-V_kJ_per_mol": -26.0, "centre": "Si2", "centre's_charge": 1.83, "centre's_neighbours": [{"atoms": "Si2–N6", "group": "NH₂(Si), which leaves", "length_ang": 1.884, "bond_order": 0.5, "charge": -0.96, "hydrogen_bonds_accepted": 0}, {"atoms": "Si2–O1", "group": "OH", "length_ang": 1.624, "bond_order": 0.79, "charge": -0.93, "hydrogen_bonds_accepted": 0, "angle_from_the_leaving_atom": 95}, {"atoms": "Si2–O3", "group": "OH", "length_ang": 1.621, "bond_order": 0.81, "charge": -0.94, "hydrogen_bonds_accepted": 0, "angle_from_the_leaving_atom": 102}, {"atoms": "Si2–N4", "group": "NH(Si)", "length_ang": 1.702, "bond_order": 0.81, "charge": -1.18, "hydrogen_bonds_accepted": 0, "angle_from_the_leaving_atom": 99}, {"atoms": "Si2–F8", "group": "F", "length_ang": 2.436, "bond_order": 0.13, "charge": -0.6, "hydrogen_bonds_accepted": 1, "angle_from_the_leaving_atom": 174}], "other_changing_bonds": [{"atoms": "F8–H25", "length_ang": 1.197, "bond_order": 0.36}, {"atoms": "F10–H25", "length_ang": 1.09, "bond_order": 0.46}], "other_imaginary_modes_counted_as_real_per_cm": ["11i"]}, {"point": "intermediate 1", "what": "an adduct", "molecules": "Si₃H₁₁N₂O₂F + HF₂⁻ + 3 H₂O", "free_energy_at_25_C_kJ_per_mol": {"ωB97M-V": -13.8, "PBE0-D3(BJ)": -2.0, "r²SCAN-D4": -14.8, "LC-ωPBE-D3(BJ)": -4.7, "ωB97M-V in C-PCM": -4.6}, "energy_without_thermal_terms_by_ωB97M-V_kJ_per_mol": -92.7, "centre": "Si2", "centre's_charge": 1.84, "centre's_neighbours": [{"atoms": "Si2–N6", "group": "NH₂(Si), which leaves", "length_ang": 1.998, "bond_order": 0.41, "charge": -0.95, "hydrogen_bonds_accepted": 0}, {"atoms": "Si2–O1", "group": "OH", "length_ang": 1.669, "bond_order": 0.7, "charge": -0.9, "hydrogen_bonds_accepted": 1, "angle_from_the_leaving_atom": 88}, {"atoms": "Si2–O3", "group": "OH", "length_ang": 1.679, "bond_order": 0.69, "charge": -0.91, "hydrogen_bonds_accepted": 0, "angle_from_the_leaving_atom": 85}, {"atoms": "Si2–N4", "group": "NH(Si)", "length_ang": 1.728, "bond_order": 0.75, "charge": -1.19, "hydrogen_bonds_accepted": 0, "angle_from_the_leaving_atom": 91}, {"atoms": "Si2–F8", "group": "F", "length_ang": 1.724, "bond_order": 0.48, "charge": -0.64, "hydrogen_bonds_accepted": 0, "angle_from_the_leaving_atom": 177}]}, {"point": "saddle 2", "what": "Between the two ends of its descents, Si2–N6 breaks.", "unstable_mode_per_cm": "53i", "that_mode_mostly_changes": ["Si2–N6"], "free_energy_at_25_C_kJ_per_mol": {"ωB97M-V": -6.2, "PBE0-D3(BJ)": 8.7, "r²SCAN-D4": -7.4, "LC-ωPBE-D3(BJ)": 8.8, "ωB97M-V in C-PCM": 2.8}, "energy_without_thermal_terms_by_ωB97M-V_kJ_per_mol": -71.3, "centre": "Si2", "centre's_charge": 1.92, "centre's_neighbours": [{"atoms": "Si2–N6", "group": "NH₂(Si), which leaves", "length_ang": 2.86, "bond_order": 0.08, "charge": -1.01, "hydrogen_bonds_accepted": 0}, {"atoms": "Si2–O1", "group": "OH", "length_ang": 1.635, "bond_order": 0.76, "charge": -0.91, "hydrogen_bonds_accepted": 1, "angle_from_the_leaving_atom": 80}, {"atoms": "Si2–O3", "group": "OH", "length_ang": 1.642, "bond_order": 0.75, "charge": -0.9, "hydrogen_bonds_accepted": 0, "angle_from_the_leaving_atom": 74}, {"atoms": "Si2–N4", "group": "NH(Si)", "length_ang": 1.696, "bond_order": 0.8, "charge": -1.21, "hydrogen_bonds_accepted": 0, "angle_from_the_leaving_atom": 79}, {"atoms": "Si2–F8", "group": "F", "length_ang": 1.645, "bond_order": 0.58, "charge": -0.6, "hydrogen_bonds_accepted": 0, "angle_from_the_leaving_atom": 175}]}, {"point": "the products' complex", "molecules": "Si₂H₆NO₂F₂⁻ + SiH₆N⁺ + F⁻ + 3 H₂O", "free_energy_at_25_C_kJ_per_mol": {"ωB97M-V": -54.6, "PBE0-D3(BJ)": -37.6, "r²SCAN-D4": -58.0, "LC-ωPBE-D3(BJ)": -40.9, "ωB97M-V in C-PCM": -37.7}, "energy_without_thermal_terms_by_ωB97M-V_kJ_per_mol": -143.3, "centre": "Si2", "centre's_charge": 1.89, "centre's_neighbours": [{"atoms": "Si2–N6", "group": "NH₃(Si), which leaves", "length_ang": 3.713, "bond_order": 0, "charge": -0.8, "hydrogen_bonds_accepted": 0}, {"atoms": "Si2–O1", "group": "OH", "length_ang": 1.677, "bond_order": 0.69, "charge": -0.91, "hydrogen_bonds_accepted": 1}, {"atoms": "Si2–O3", "group": "OH", "length_ang": 1.698, "bond_order": 0.65, "charge": -0.89, "hydrogen_bonds_accepted": 1}, {"atoms": "Si2–N4", "group": "NH(Si)", "length_ang": 1.732, "bond_order": 0.75, "charge": -1.19, "hydrogen_bonds_accepted": 0}, {"atoms": "Si2–F9", "group": "F", "length_ang": 1.748, "bond_order": 0.44, "charge": -0.64, "hydrogen_bonds_accepted": 0}, {"atoms": "Si2–F10", "group": "F", "length_ang": 1.72, "bond_order": 0.48, "charge": -0.66, "hydrogen_bonds_accepted": 0}], "imaginary_modes_counted_as_real_per_cm": ["38i"]}], "barrier": {"at_25_C_kJ_per_mol": {"ωB97M-V": 50.4, "PBE0-D3(BJ)": 55.5, "r²SCAN-D4": 42.8, "LC-ωPBE-D3(BJ)": 57.8, "ωB97M-V in C-PCM": 58.9}, "range_over_the_methods_kJ_per_mol": 16.1, "that_range_as_percent_of_ωB97M-V's_barrier": 32, "by_ωB97M-V_it_runs": "from the separate reactants to saddle 1", "its_parts_by_ωB97M-V_kJ_per_mol": {"energy_in_a_vacuum": -10.2, "the_continuum": -15.8, "zero_point_energy": 16.8, "thermal_enthalpy": -3.4, "minus_T_times_entropy": 63.1}, "the_same_rise_by_the_structures'_B3LYP-D4_kJ_per_mol": 53.1}, "rates": [{"celsius": 25, "barrier_by_ωB97M-V_kJ_per_mol": 50.4, "log10_of_the_rate_per_second_with_1_mol_per_L_of_etchant": {"ωB97M-V": 4.0, "PBE0-D3(BJ)": 3.1, "r²SCAN-D4": 5.3, "LC-ωPBE-D3(BJ)": 2.7, "ωB97M-V in C-PCM": 2.5}, "log10_of_the_dilute_rate_constant_from_the_separate_reactants_by_ωB97M-V_L_per_mol_s": 4.0}, {"celsius": 80, "barrier_by_ωB97M-V_kJ_per_mol": 62.2, "log10_of_the_rate_per_second_with_1_mol_per_L_of_etchant": {"ωB97M-V": 3.7, "PBE0-D3(BJ)": 2.9, "r²SCAN-D4": 4.8, "LC-ωPBE-D3(BJ)": 2.6, "ωB97M-V in C-PCM": 2.4}}], "net_reaction": {"about": "That bond's reaction with the neutral reagent, between separate molecules in the continuum with no explicit water, each at 1 mol/L but for water, which is pure. Against eight measured equilibria, ωB97M-V's net reactions are 28 kJ/mol (109%) too favourable for the four in which HF replaces a borate's OH, and 6 (47%) off on average for the rest. Against the NBS tables (Wagman et al., J. Phys. Chem. Ref. Data 11, Suppl. 2, 1982), ωB97M-V in SMD hydrates a lone HF 14 kJ/mol (43%) too weakly, and a water 4 kJ/mol (16%) too strongly, which by itself makes the side with HF too high.", "smiles": "F + O[Si](O)(N[SiH3])N[SiH3] >> N[SiH3] + O[Si](O)(F)N[SiH3]", "free_energy_at_25_C_kJ_per_mol": {"ωB97M-V": -71.8, "PBE0-D3(BJ)": -67.1, "r²SCAN-D4": -76.9, "LC-ωPBE-D3(BJ)": -65.3, "CCSD(T)": -71.8, "ωB97M-V in C-PCM": -73.4}, "energy_without_thermal_terms_by_ωB97M-V_kJ_per_mol": -66.3}, "other_saddles_or_held_points": {"about": "These are the structures' own B3LYP-D4 energies, with no thermal terms, above the reactants' complex. None is on the paths above.", "list": [{"between": ["intermediate 1", "an adduct"], "is_a_saddle": true, "energy_kJ_per_mol": 36.0, "changing_bonds_ang": ["N–H 1.34", "F–H 1.44", "O–H 1.19", "O–H 1.03"]}, {"between": ["intermediate 1", "an adduct"], "is_a_saddle": true, "energy_kJ_per_mol": 36.6, "changing_bonds_ang": ["O–H 1.04", "N–H 1.36", "F–H 1.42", "O–H 1.17"]}, {"between": ["an adduct", "an adduct"], "is_a_saddle": true, "energy_kJ_per_mol": 42.2, "changing_bonds_ang": ["O–H 1.24", "F–H 1.40", "O–H 1.05", "O–H 1.19"]}, {"between": ["the reactants' complex", "an adduct"], "is_a_saddle": true, "energy_kJ_per_mol": 48.8, "changing_bonds_ang": ["Si–F 2.64", "F–H 1.15", "F–H 1.14"]}, {"between": ["the reactants' complex", "an adduct"], "is_a_saddle": true, "energy_kJ_per_mol": 56.0, "changing_bonds_ang": ["Si–F 2.31"]}]}, "starts_in_the_search": 8773, "series": ["Si(OH)–NHSiH₃, with OH or NHSiH₃ on the centre, in which what changes is the number of NHSiH₃ groups on the centre", "Si(NHSiH₃)(OH)₂–NHSiH₃ with each etchant"], "structures_ang": {"the separate cluster": ["O 1.106 1.674 -1.715", "Si 0.167 0.816 -0.665", "O -0.962 1.800 0.033", "N 0.983 0.200 0.704", "Si 0.586 0.372 2.384", "N -0.464 -0.460 -1.607", "Si -0.858 -2.058 -1.063", "H 1.444 2.533 -1.421", "H -1.684 2.144 -0.513", "H 1.817 -0.357 0.514", "H -0.804 -0.066 2.664", "H 0.715 1.774 2.861", "H 1.528 -0.479 3.150", "H -0.614 -0.278 -2.601", "H -1.700 -2.701 -2.101", "H 0.344 -2.906 -0.843", "H -1.604 -2.008 0.219"], "the reactants' complex": ["O -0.486 0.423 1.086", "Si -0.795 0.473 -0.537", "O -0.327 -0.944 -1.220", "N 0.010 1.883 -1.083", "Si -0.425 2.881 -2.428", "N -2.445 0.582 -0.980", "Si -3.421 -0.583 -1.810", "F 1.730 -2.690 2.107", "F 2.659 -1.055 3.428", "F 3.323 0.588 -0.066", "O 2.069 -1.877 -0.449", "O 2.026 1.046 1.895", "O -0.831 -1.975 2.206", "H -0.661 -0.448 1.543", "H 2.236 -1.839 2.819", "H 0.861 2.151 -0.589", "H 0.722 3.774 -2.728", "H -0.737 2.063 -3.628", "H -1.617 3.728 -2.156", "H -2.936 1.429 -0.691", "H -3.495 -1.880 -1.088", "H -4.789 -0.020 -1.921", "H -2.911 -0.869 -3.176", "H 2.266 0.332 2.535", "H 0.557 -1.318 -0.952", "H 1.970 -2.201 0.477", "H 2.597 -1.057 -0.370", "H 1.083 0.862 1.644", "H 2.764 0.809 0.786", "H 0.100 -2.311 2.208", "H -1.097 -1.957 3.137"], "saddle 1": ["O 1.011 0.084 -0.366", "Si -0.472 -0.578 -0.380", "O -1.638 0.189 0.445", "N -0.976 -1.479 -1.735", "Si -1.250 -1.060 -3.398", "N -0.041 -2.000 0.777", "Si 1.546 -2.850 0.518", "F -0.931 1.125 -2.061", "F -1.075 1.309 2.636", "F -0.246 3.302 -2.213", "O 0.582 3.241 2.225", "O 0.121 -0.864 3.351", "O 1.539 2.673 -0.268", "H 1.171 1.073 -0.374", "H -1.415 0.657 1.314", "H -1.117 -2.474 -1.557", "H -0.094 -0.421 -4.067", "H -2.487 -0.291 -3.672", "H -1.439 -2.385 -4.062", "H -0.014 -1.604 1.755", "H 2.577 -2.035 1.184", "H 1.418 -4.179 1.151", "H 1.770 -2.970 -0.934", "H -0.812 -2.682 0.797", "H -0.580 2.266 -2.152", "H -0.085 2.516 2.403", "H 0.084 4.069 2.290", "H -0.308 0.018 3.156", "H 1.046 -0.658 3.554", "H 0.935 3.065 -0.934", "H 1.179 2.944 0.614"], "intermediate 1": ["O 0.179 1.724 -0.498", "Si 0.409 0.927 0.951", "O 1.601 1.538 1.962", "N -0.414 -0.558 1.275", "Si -1.874 -0.736 2.179", "N 1.901 -0.069 0.073", "Si 3.151 -0.794 1.140", "F -0.824 1.812 1.767", "F -1.263 -1.281 -2.705", "F -3.002 -0.112 -1.766", "O -2.393 2.433 -1.091", "O 0.561 0.736 -3.066", "O 0.575 -2.373 -1.118", "H -0.727 2.100 -0.622", "H 1.265 2.124 2.656", "H -0.087 -1.410 0.823", "H -3.047 -0.039 1.589", "H -2.189 -2.190 2.206", "H -1.746 -0.275 3.586", "H 2.346 0.580 -0.586", "H 4.169 0.229 1.445", "H 2.498 -1.315 2.356", "H 3.774 -1.913 0.394", "H -0.126 -2.022 -1.719", "H -2.184 -0.668 -2.201", "H -2.673 1.517 -1.319", "H -2.928 2.673 -0.319", "H -0.072 -0.012 -3.033", "H 0.498 1.119 -2.163", "H 1.484 -0.814 -0.519", "H 1.137 -2.928 -1.679"], "saddle 2": ["O 0.008 2.135 -0.129", "Si 0.137 1.259 1.245", "O 1.544 1.588 2.024", "N -0.406 -0.347 1.183", "Si -1.705 -1.085 2.061", "N 2.205 0.056 -0.322", "Si 3.185 -1.022 0.615", "F -0.982 1.916 2.255", "F -0.988 -1.096 -2.650", "F -2.948 -0.284 -1.780", "O -2.513 2.246 -0.993", "O 0.457 1.211 -2.839", "O 0.475 -2.438 -0.860", "H -0.934 2.230 -0.456", "H 1.487 2.236 2.743", "H 0.037 -0.974 0.504", "H -3.029 -0.486 1.747", "H -1.732 -2.518 1.681", "H -1.515 -0.977 3.531", "H 2.650 0.922 -0.623", "H 4.194 -0.198 1.326", "H 2.372 -1.757 1.613", "H 3.906 -2.040 -0.199", "H -0.088 -1.998 -1.540", "H -2.027 -0.681 -2.190", "H -2.723 1.322 -1.265", "H -3.124 2.441 -0.266", "H 0.430 1.540 -1.920", "H -0.037 0.364 -2.801", "H 1.693 -0.344 -1.106", "H -0.027 -3.220 -0.589"], "the products' complex": ["O -0.946 1.910 -0.835", "Si -1.788 0.479 -1.078", "O -0.936 -0.750 -1.880", "N -3.391 0.228 -0.470", "Si -3.830 -0.443 1.054", "N 1.385 -1.348 -0.463", "Si 0.967 -1.984 1.192", "F 2.725 0.929 -0.231", "F -1.157 -0.194 0.407", "F -2.384 1.085 -2.573", "O 0.902 2.141 1.233", "O 1.450 2.021 -2.342", "O 4.243 -0.096 1.669", "H 1.939 -0.442 -0.405", "H -0.962 -0.683 -2.845", "H -4.157 0.504 -1.081", "H -3.374 -1.845 1.250", "H -5.318 -0.451 1.115", "H -3.345 0.342 2.221", "H 0.530 -1.146 -1.041", "H 0.838 -0.843 2.109", "H -0.252 -2.802 1.068", "H 2.122 -2.828 1.565", "H 1.959 -2.011 -1.000", "H -0.397 1.943 -0.018", "H 1.626 1.689 0.726", "H 0.717 1.549 1.977", "H 1.995 1.636 -1.617", "H 0.551 2.039 -1.949", "H 3.705 0.297 0.935", "H 4.583 -0.927 1.307"]}, "run_times": ["search by a learned potential (OrbMol-v2) plus a model of solvation (31 atoms): 731 s on 32 vCPUs (AMD EPYC).", "convergence of saddles, with the descents to their ends, by B3LYP-D4 in C-PCM water, in PySCF, 7 runs (31 atoms): 483 to 1,187 s each on 16 vCPUs (AMD EPYC, Intel Xeon).", "relaxation of the lowest candidates by B3LYP-D4 in C-PCM water, in PySCF, 3 runs (31 atoms): 358 to 668 s each on 16 vCPUs (AMD EPYC, Intel Xeon).", "vibrations by B3LYP-D4 in C-PCM water, in PySCF, 5 runs (31 atoms): 645 to 1,002 s each on 32 vCPUs (AMD EPYC, Intel Xeon).", "def2-TZVPD single points in PySCF, in four functionals in SMD water, and in ωB97M-V also in C-PCM and a vacuum, 8 runs (31 atoms): 667 to 831 s each on 8 vCPUs (AMD EPYC, Intel Xeon).", "search by a learned potential (OrbMol-v2) plus a model of solvation, 3 runs (12 to 17 atoms): 90 to 416 s each on 16 vCPUs (AMD EPYC, Intel Xeon).", "relaxation of the lowest candidates by B3LYP-D4 in C-PCM water, in PySCF (17 atoms): 159 s on 8 vCPUs (Intel Xeon).", "vibrations by B3LYP-D4 in C-PCM water, in PySCF (17 atoms): 153 s on 16 vCPUs (AMD EPYC).", "relaxation of the lowest candidates by B3LYP-D4 in C-PCM water, in PySCF, 4 runs (2 to 14 atoms): 12 to 185 s each on 4 vCPUs (AMD EPYC).", "vibrations by B3LYP-D4 in C-PCM water, in PySCF, 4 runs (2 to 14 atoms): 7 to 370 s each on 4 vCPUs (AMD EPYC).", "search by a learned potential (OrbMol-v2) plus a model of solvation, 2 runs (2 to 7 atoms): 11 to 22 s each on 4 vCPUs (AMD EPYC).", "def2-TZVPD single points in PySCF, in four functionals in SMD water, and in ωB97M-V also in C-PCM and a vacuum, 5 runs (2 to 17 atoms): 11 to 229 s each on 4 vCPUs (AMD EPYC)."]}